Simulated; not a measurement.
{"formula": "La2Ni5Pt5", "space_group": "Pmmm", "property": "Bader charges", "method": {"name": "r²SCAN, with Bader's analysis of the density", "program": "our DFT code", "known_error": "In our tests on over 100 crystals, our DFT code's and VASP's mean charges of an element differed by 0.01 e in the median, and by about 0.3 e at most, in perchlorates, where our DFT code's match a calculation with all the electrons."}, "notes": ["Sites are numbered by element in the order of the structure's list, and are given only where an element's atoms differ by 0.05 e or more.", "A Bader charge is not an oxidation state: in a salt it's usually smaller, and in an alloy it also counts how the atoms share the space.", "Our own script averages the atoms' charges, and gives any maximum of the density on a bond between two like atoms of a non-metal or metalloid to those atoms.", "Electrons between the atoms, as in an electride, count as an atom's unless the density has a maximum there.", "The values leave out spin–orbit coupling.", "The remaining notes are on the crystal's structure and ground state.", "r²SCAN can give a metal moments that are too large, or that the real one lacks, and can choose the wrong order."], "values": {"mean_charges_e": {"La": 1.66, "Ni": 0.06, "Pt": -0.73}, "charges_of_unlike_sites_e": {"La1": 1.7, "La2": 1.62, "Ni1": 0.01, "Ni2": 0.08, "Pt1": -0.64, "Pt2": -0.82, "Pt3": -0.68}, "mean_basin_volumes_Å3": {"La": 19.6, "Ni": 13.0, "Pt": 19.0}}, "structure": {"cell": {"a": 4.204, "b": 5.133, "c": 9.225}, "sites": [["La", "1a", 0, 0, 0], ["La", "1g", 0, 0.5, 0.5], ["Ni", "1d", 0.5, 0, 0.5], ["Ni", "4v", 0.5, 0.2486, 0.2575], ["Pt", "1f", 0.5, 0.5, 0], ["Pt", "2q", 0, 0, 0.3339], ["Pt", "2r", 0, 0.5, 0.1811]], "relaxed_in": "r²SCAN", "starting_structure": "a calculated one from the Alexandria database"}, "ground_state": {"method": "r²SCAN", "program": "our DFT code", "energy_above_hull_meV_per_atom": 73, "magnetic_order": "ferromagnetic"}, "notes_on_the_results": {"notes": ["The remaining notes are on the crystal's structure and ground state.", "Another structure of this formula, one built by analogy with a form of La₂Pd₅Pt₅, in space group Pmmm too but with its atoms arranged differently, lies 70 meV per atom below the crystal."]}, "run_times": {"this_property": ["Our DFT code, r²SCAN single point with Bader charges (12 atoms, 432 k-points, spin-polarised): 43 s on 16 vCPUs (Intel Xeon)."]}}